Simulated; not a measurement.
{"material": "amorphous In₇₉Ge₂₁ oxide", "family": "amorphous oxide semiconductors", "design": {"base": "In", "second": "Ge", "second_percent": 21, "third": null, "third_percent": 0, "fourth": null, "fourth_percent": 0}, "nominal_atomic_percent": {"Ge": 8.06, "In": 30.33, "O": 61.61}, "method": "One cell of this glass, which learned potentials quenched from the melt and DFT then relaxed. One cell's values scatter about the glass's. Springs kept the hot anions from pairing. So fast a quench leaves more disorder than a real glass has, and the composition may really crystallise or unmix. VASP then calculated the cells in r²SCAN+rVV10 at one k-point, without spin. A cell counts as relaxed if no force is over 0.15 eV/Å. A learned potential proposes how the ions follow a strain or a field, and directions in which it slides are pinned. That can leave one cell's modulus a fifth too high. The moduli are Voigt's averages, an upper bound. Neighbours are counted within 1.32 times the cation's usual distance to its three nearest anions, and their means are over the cations. The mean bond length averages each kind of bond's median. The formation energy is from the elements' crystals and molecules, whose runs had their own cutoff and k-meshes, with no correction. The electrons' responses are plain r²SCAN's. The spectrum is of independent electrons on a finer mesh, with the empty bands raised by HSE06's shift. Tauc's line is fitted where α is 30,000 to 200,000 per cm, and no gap is given where it ends well below the cells' lowest transitions. The index is at 633 nm, from ε∞ in a finite field, with that spectrum's dispersion.", "check_against_measurements": {"summary": "Against measurements on dense films and bulk glasses of oxides and oxynitrides, this method's mean error, and its root-mean-square error in a change, were: density 1% low and 5% (45 cases); Young's modulus 18% low and 21% (29 cases); index 1% high and 3% (34 cases); dielectric constant κ 3% low and 37% (76 cases); Tauc gap 13% low and 23% (31 cases, and 1 with no value). Over amorphous materials of all sorts, they were 1% high and 2% for 50 bond lengths, and 1% high and 13% for 53 coordination numbers. No formation energy or thermal conductivity was compared.", "properties": {"density": {"bar": "met", "least_change_taken_as_resolved": "12%"}, "Young's modulus": {"bar": "missed, with an error in a change of 21% (23% among films), against a bar of 11% and 64% for predicting no change", "least_change_taken_as_resolved": "26%"}, "refractive index": {"bar": "missed, with an error in a change of 4.1% among films, against a bar of 3.5% and 19% for predicting no change", "least_change_taken_as_resolved": "7%"}, "dielectric constant κ": {"bar": "missed, with an error in a change of 37% (45% among films), against a bar of 15% and 90% for predicting no change", "least_change_taken_as_resolved": "57%"}, "mean bond length": {"bar": "missed, with an error in a change of 2.7% among films, against a bar of 2% and 22% for predicting no change", "least_change_taken_as_resolved": "4%"}, "mean coordination number": {"bar": "missed, with an error in a change of 13% (15% among films), against a bar of 10% and 69% for predicting no change", "least_change_taken_as_resolved": "17%"}}}, "atoms_in_the_cell": {"Ge": 8, "In": 30, "O": 61}, "density_g_per_cm3": 6.394, "youngs_modulus_gpa": 100.508, "mean_coordination": 5.395, "mean_bond_length_angstrom": 2.095, "formation_energy_ev_per_atom": -1.779, "bulk_modulus_gpa": 100.809, "shear_modulus_gpa": 37.677, "failures": [], "structure_from_the_learned_potential": {"cubic_cell_side_angstrom": 10.937, "positions_angstrom": {"Ge": [[8.199, 0.9, 2.673], [3.952, 10.572, 6.88], [4.457, 1.557, 1.734], [4.086, 5.919, 1.285], [7.673, 4.144, 6.037], [7.809, 6.656, 0.696], [1.46, 9.255, 8.879], [1.263, 6.23, 3.395]], "In": [[6.765, 9.385, 9.182], [6.778, 3.88, 1.623], [10.089, 7.178, 8.974], [10.522, 2.447, 4.429], [10.459, 4.58, 0.476], [3.802, 7.17, 7.23], [1.839, 3.529, 2.485], [3.399, 8.981, 2.892], [5.274, 1.198, 9.938], [10.04, 2.87, 8.135], [1.404, 8.874, 5.547], [9.296, 5.154, 3.502], [3.542, 9.273, 10.733], [6.537, 9.368, 1.65], [9.705, 10.528, 7.005], [6.397, 9.923, 5.012], [3.253, 1.165, 4.408], [6.679, 1.541, 7.292], [9.155, 0.994, 10.465], [6.082, 6.718, 3.944], [5.671, 4.817, 9.118], [1.811, 2.308, 7.048], [0.271, 7.997, 0.9], [1.554, 1.488, 10.479], [0.585, 10.833, 2.539], [7.589, 7.224, 7.064], [2.22, 4.618, 9.448], [4.568, 4.3, 6.037], [0.248, 5.592, 6.192], [9.184, 8.498, 3.889]], "O": [[7.306, 0.551, 9.274], [2.013, 9.326, 1.274], [7.575, 2.482, 2.995], [5.011, 10.8, 8.23], [0.728, 4.103, 7.613], [10.542, 3.68, 2.619], [0.15, 8.752, 9.938], [7.454, 8.073, 5.156], [3.825, 2.717, 2.859], [10.335, 9.561, 5.221], [9.422, 6.802, 10.929], [3.88, 5.155, 7.97], [6.245, 3.073, 5.724], [7.696, 10.927, 6.358], [6.811, 5.367, 10.765], [0.05, 0.718, 0.668], [9.487, 6.239, 7.28], [9.475, 4.076, 5.372], [10.446, 6.712, 4.338], [7.958, 0.276, 1.051], [0.285, 6.203, 1.905], [2.727, 5.49, 2.333], [3.505, 1.146, 0.329], [3.997, 5.096, 10.678], [7.676, 7.431, 2.4], [6.804, 5.264, 7.233], [1.44, 3.511, 0.413], [0.606, 5.822, 9.925], [1.384, 1.746, 3.486], [4.634, 0.115, 2.695], [3.621, 8.993, 6.221], [0.577, 9.395, 7.432], [1.323, 4.793, 4.413], [10.259, 9.17, 2.268], [7.449, 5.25, 4.559], [8.487, 5.07, 1.591], [2.443, 0.397, 6.537], [8.607, 8.743, 8.222], [1.696, 7.012, 6.628], [9.536, 3.11, 10.193], [8.2, 2.997, 7.343], [5.404, 10.123, 10.872], [5.803, 7.865, 8.024], [7.095, 8.169, 0.011], [2.058, 7.683, 3.849], [4.965, 0.383, 5.588], [5.529, 2.778, 8.633], [7.542, 10.289, 3.331], [2.839, 8.124, 9.074], [5.786, 2.277, 0.802], [10.823, 1.688, 6.335], [10.228, 0.798, 8.706], [5.472, 5.416, 2.289], [5.37, 8.668, 3.474], [2.461, 2.566, 8.975], [4.184, 7.679, 1.181], [2.158, 10.269, 3.987], [4.654, 6.24, 5.408], [9.758, 0.82, 3.423], [3.18, 2.89, 5.64], [2.31, 10.632, 9.505]]}}, "structure_relaxed_by_dft": {"cubic_cell_side_angstrom": 10.911, "positions_angstrom": {"Ge": [[8.186, 0.898, 2.674], [3.946, 10.524, 6.893], [4.436, 1.594, 1.762], [4.08, 5.911, 1.269], [7.657, 4.123, 6.009], [7.792, 6.633, 0.673], [1.452, 9.263, 8.861], [1.257, 6.212, 3.391]], "In": [[6.744, 9.364, 9.153], [6.762, 3.875, 1.605], [10.1, 7.188, 8.927], [10.527, 2.441, 4.411], [10.438, 4.588, 0.451], [3.792, 7.148, 7.208], [1.844, 3.524, 2.461], [3.385, 8.975, 2.883], [5.245, 1.197, 9.93], [10.004, 2.875, 8.107], [1.396, 8.858, 5.532], [9.277, 5.139, 3.483], [3.541, 9.249, 10.7], [6.548, 9.339, 1.642], [9.684, 10.525, 6.98], [6.353, 9.889, 5.018], [3.252, 1.152, 4.406], [6.636, 1.531, 7.255], [9.122, 0.993, 10.433], [6.061, 6.708, 3.932], [5.651, 4.804, 9.071], [1.811, 2.273, 7.052], [0.278, 7.97, 0.896], [1.535, 1.495, 10.454], [0.586, 10.797, 2.526], [7.575, 7.194, 7.052], [2.225, 4.604, 9.413], [4.545, 4.277, 5.986], [0.254, 5.568, 6.18], [9.156, 8.476, 3.883]], "O": [[7.285, 0.55, 9.252], [2.006, 9.317, 1.273], [7.579, 2.495, 2.984], [4.967, 10.709, 8.28], [0.744, 4.085, 7.606], [10.531, 3.665, 2.614], [0.146, 8.767, 9.932], [7.425, 8.044, 5.148], [3.846, 2.804, 2.861], [10.3, 9.538, 5.207], [9.404, 6.783, 10.872], [3.86, 5.126, 7.923], [6.224, 3.053, 5.679], [7.671, 10.884, 6.35], [6.787, 5.342, 10.722], [0.028, 0.729, 0.672], [9.462, 6.176, 7.283], [9.462, 4.06, 5.366], [10.43, 6.692, 4.342], [7.951, 0.248, 1.053], [0.254, 6.181, 1.908], [2.7, 5.498, 2.297], [3.472, 1.165, 0.368], [3.993, 5.081, 10.638], [7.661, 7.416, 2.384], [6.786, 5.24, 7.207], [1.431, 3.517, 0.39], [0.643, 5.851, 9.904], [1.41, 1.729, 3.439], [4.558, 0.173, 2.778], [3.675, 8.961, 6.163], [0.554, 9.352, 7.416], [1.341, 4.767, 4.412], [10.226, 9.136, 2.259], [7.429, 5.232, 4.53], [8.476, 5.052, 1.569], [2.421, 0.353, 6.556], [8.589, 8.717, 8.197], [1.693, 7.001, 6.612], [9.502, 3.114, 10.164], [8.169, 2.962, 7.316], [5.384, 10.123, 10.909], [5.78, 7.817, 8.019], [7.07, 8.145, 10.897], [2.053, 7.672, 3.831], [4.98, 0.422, 5.65], [5.501, 2.76, 8.605], [7.5, 10.281, 3.346], [2.836, 8.123, 9.026], [5.789, 2.253, 0.813], [10.804, 1.667, 6.312], [10.234, 0.803, 8.695], [5.464, 5.413, 2.279], [5.351, 8.663, 3.458], [2.495, 2.546, 8.961], [4.182, 7.672, 1.164], [2.137, 10.238, 4.004], [4.621, 6.22, 5.373], [9.749, 0.812, 3.423], [3.163, 2.855, 5.631], [2.312, 10.629, 9.498]]}}, "run_times": ["melt and quench on the learned potential PET-MAD-S 1.6 (with VASP's single points, to correct its pressure), 6 runs (99 atoms): 2,870 to 4,915 s each on 16 vCPUs (AMD EPYC, Intel Xeon).", "r²SCAN+rVV10 relaxation in VASP, 6 runs (99 atoms): 1,325 to 3,212 s each on 16 vCPUs (AMD EPYC, Intel Xeon).", "r²SCAN response to a field in VASP, 4 runs (99 atoms): 1,548 to 3,056 s each on 16 vCPUs (AMD EPYC, Intel Xeon).", "r²SCAN+rVV10 force constants in VASP, 4 runs (99 atoms): 1,427 to 2,087 s each on 16 vCPUs (AMD EPYC).", "r²SCAN+rVV10 elastic constants in VASP, 6 runs (99 atoms): 2,466 to 3,899 s each on 16 vCPUs (AMD EPYC, Intel Xeon).", "HSE06 levels in VASP, 4 runs (99 atoms): 236 to 302 s each on 16 vCPUs (AMD EPYC, Intel Xeon).", "r²SCAN optical spectrum in VASP, 4 runs (99 atoms): 1,671 to 1,880 s each on 16 vCPUs (AMD EPYC, Intel Xeon)."]}